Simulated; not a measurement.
{"formula": "Cs2Tl2Se3", "space_group": "C2/m", "property": "refractive index and optical absorption", "method": {"name": "r²SCAN+rVV10 by independent particles, moved to HSE06's gap, without excitons, local fields, phonons or spin–orbit coupling", "program": "dft", "known_error": "In our tests on 54 crystals with direct gaps over 1.2 eV, it missed the refractive index measured below the gap by 3% on average, while Abbe numbers were about a quarter too high, and absorption near the edge was often only half the measured."}, "notes": ["If p, d or f levels of Tl form a band edge, spin–orbit coupling mixes them, which can shrink the spread between polarisations.", "Coordinates of k are in the reciprocal axes of the conventional cell."], "caution": "The crystal's structure or ground state is in some doubt; see the notes after the results.", "values": {"refractive_index_at_long_wavelengths": 3.12, "electronic_permittivity": 10.7, "refractive_index_at_589_nm": 2.04, "refractive_index_at_589_nm_by_polarisation": {"at 59° from a": 0.24, "at 25° from c": 2.55, "along b": 3.32}, "birefringence_at_long_wavelengths": 2.203, "birefringence_at_589_nm": 3.087, "abbe_number": null, "onset_of_direct_absorption_at_1_per_μm_eV": 0.87, "onset_above_band_gap_eV": 0.26, "onset_of_direct_absorption_at_10_per_μm_eV": 1.16, "direct_absorption_at_589_nm_per_μm": null, "efficiency_of_an_ideal_solar_cell_0.5_μm_thick_by_direct_absorption_percent": 16.2}, "structure": {"cell": {"a": 15.555, "b": 4.451, "c": 9.316, "beta": 123.54}, "sites": [["Cs", "4i", 0.4516, 0, 0.2459], ["Tl", "4i", 0.1941, 0, 0.2968], ["Se", "2a", 0, 0, 0], ["Se", "4i", 0.164, 0, 0.584]], "relaxed_in": "r²SCAN+rVV10", "starting_structure": "a calculated one from the Alexandria database"}, "ground_state": {"method": "r²SCAN+rVV10", "program": "dft", "energy_above_hull_meV_per_atom": 52, "magnetic_order": "none"}, "notes_on_the_results": {"notes": ["Every transition is moved up by 0.21 eV, which makes the least direct gap 0.87 eV, as in HSE06. The band gap in HSE06 is 0.61 eV, and without phonons nothing is absorbed between the two.", "The transition across r²SCAN+rVV10's least direct gap, at a point near k = (0.37, 0, 0.05), is allowed: its Kane energy 2|p|²/m is 1.39 eV, as a mean over polarisations.", "Some polarisation reaches 1 per μm at 0.87 eV, and each has done so by 1.37 eV. But they don't all reach it at once until 1.66 eV.", "Up to 8 eV, the mean ε₂, smoothed by 0.1 eV, has peaks of 16 at 1.9 eV, 3.3 at 2.7 eV, 3.9 at 3.7 eV and 6.2 at 5.0 eV.", "Light of 589 nm lies above the direct gap, so the index there is the real part of a complex one, which we haven't tested and which can change fast with the wavelength. The mean index doesn't rise from 656 nm to 486, where it is 3.59 and 2.00, so it has no Abbe number.", "The mean indices, the absorption, its onsets and the efficiency are from n and k averaged over the three principal polarisations, whose permittivities are the eigenvalues of the complex tensor. The electronic permittivity is the mean of those eigenvalues in the static limit, and so needn't be the mean index squared. At 589 nm the three polarisations have indices of 0.24, 2.55 and 3.32, and coefficients 4πk/λ of 131, 3.1 and 4.7 per μm. The onsets that are given for single polarisations are for linear ones, which needn't be these. Where the polarisations differ much, a real film or powder can be far from their mean, depending on its grains' size and orientation. For the first polarisation, ε₁ is negative, and a flat face would reflect 98% of the light, so the coefficient says how fast light dies away inside the crystal, and not how much of a beam is absorbed. No mean absorption is given at that wavelength, since at least one polarisation both absorbs and has a negative ε₁, with a reflectance of over 90%, so its coefficient is no fair measure of its absorption. Strong transitions at lower photon energies push at least one polarisation's ε₁ near or below zero there. Local fields and those transitions' lifetimes would move and weaken that resonance, so the values at this wavelength are only rough.", "Sunlight (AM1.5G) offers 61.8 mA/cm² above the band gap of 0.61 eV, of which a film 500 nm thick on a mirror, with no reflection at its front, absorbs 52.0 by direct transitions. With only the radiative loss of a perfect absorber with that gap, a film's efficiency would be 16.2%.", "The onsets share the error of HSE06's gap. In our tests on 27 semiconductors to which it gave under 1 eV, HSE06 missed the measured gap by 0.2 eV on average.", "The remaining notes are on the crystal's structure and ground state.", "The crystal's relaxation moved far from the starting structure.", "In r²SCAN+rVV10, a gap as narrow as this crystal's is often half the real one, or less."]}, "run_times": {"this_property": ["HSE06 single point with band energies (7 atoms, 60 k-points, bands at 6 k-points): 22 s on 16 vCPUs (Intel Xeon).", "r²SCAN+rVV10 single point with independent-particle optics (7 atoms, 135 k-points, 92 bands, k·p interpolation between the k-points): 43 s on 4 vCPUs (AMD EPYC).", "r²SCAN+rVV10 single point with independent-particle optics (7 atoms, 135 k-points, 1 k-point for the optics, 13 empty bands): 39 s on 4 vCPUs (Intel Xeon).", "Together these used 11 vCPU-minutes."]}}